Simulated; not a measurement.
{"formula": "Li4ThSe4", "space_group": "C2/m", "property": "effective masses", "method": {"name": "r²SCAN without spin–orbit coupling or phonons, as the bare bands' conductivity masses, averaged over each edge's carriers at 300 K", "program": "The DFT code and BoltzTraP2 26.3.1", "known_error": "We have no test on the bands of thorium, whose masses depend strongly on the functional."}, "notes": ["A carrier's mass is the harmonic mean over directions.", "The distance to the next band is the least at one k-point, among the states within 0.1 eV of the edge.", "Values are capped at 50 mₑ. A heavier mass is only rough, and the interpolation's noise can make it far too light.", "In reality an actinide's 5f bands are much changed by spin–orbit coupling and by correlation, which are left out, so the figures for any edge that is made of them are only a rough guide.", "Coordinates of k are in the reciprocal axes of the conventional cell.", "The remaining notes are on the crystal's structure and ground state.", "The gap in r²SCAN is typically 20 to 30% too narrow, by our tests."], "values": {"electron_mass_mₑ": 1.3, "electron_masses_by_direction_mₑ": {"along b": 0.64, "along a": 1.3, "normal to the ab plane": "over 50"}, "electron_density_of_states_mass_mₑ": 2.4, "effective_density_of_conduction_states_at_300_K_per_cm3": 9.1e+19, "conduction_bottom_at": "zone-boundary point k = (1, 0, −0.5)", "distance_to_the_next_conduction_band_eV": 0.64, "hole_mass_mₑ": 1.3, "hole_masses_by_direction_mₑ": {"at 10° from [10−1]": 0.72, "along b": 1.6, "at 10° from [101]": 2.8}, "hole_density_of_states_mass_mₑ": 4.6, "effective_density_of_valence_states_at_300_K_per_cm3": 2.5e+20, "valence_top_at": "near k = (0, 0.19, 0)", "distance_to_the_next_valence_band_eV": 0.1}, "structure": {"cell": {"a": 13.313, "b": 4.153, "c": 9.954, "beta": 125.91}, "sites": [["Li", "4i", 0.2046, 0, 0.811], ["Li", "4i", 0.3446, 0, 0.624], ["Th", "2a", 0, 0, 0], ["Se", "4i", 0.2408, 0, 0.313], ["Se", "4i", 0.4185, 0, 0.1226]], "relaxed_in": "r²SCAN", "starting_structure": "a calculated one from the Alexandria database"}, "ground_state": {"method": "r²SCAN", "program": "dft", "energy_above_hull_meV_per_atom": 30, "magnetic_order": "none"}, "notes_on_the_results": {"notes": ["Electrons, whose edge lies at the zone-boundary point k = (1, 0, −0.5): 0.64 mₑ along b, 1.30 along a and 150 normal to the ab plane, with a harmonic mean of 1.29. Their density-of-states mass, with all bands and valleys, is 2.36 mₑ. At the edge's own wavevector, the next band lies 0.72 eV higher. Among the states within 0.1 eV of the edge, that vertical distance falls to about 0.64 eV."]}, "run_times": {"this_property": ["r²SCAN single point with band energies, 3 runs (9 atoms, 48 k-points): from 4 s (bands at 1 k-point) to 13 s (bands at 27 k-points) on 4 vCPUs, summing to 26 s.", "r²SCAN single point with band energies, 4 runs (9 atoms, 48 k-points): from 6 s (bands at 320 k-points) to 11 s (bands at 257 k-points) on 16 vCPUs, summing to 35 s.", "BoltzTraP2, band interpolation and Boltzmann transport (9 atoms, 5 bands, 598 irreducible k-points): 29 s on 4 vCPUs (Intel Xeon).", "Together these used 13 vCPU-minutes."]}}